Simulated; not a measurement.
{"formula": "BaPdPt2", "space_group": "R-3m", "property": "relaxed structure and formation energy", "method": {"name": "r²SCAN", "program": "our DFT code", "known_error": "On alloys and other crystals with few anions or none in our tests, it missed measured formation enthalpies by 0.05 eV per atom and volumes by 1.5% on average. Its competing phases and elements may have used any of our builds. Put on one zero, their energies agreed within 0.13 meV per atom in nine of ten, but about one magnetic run in fifty ended in another state."}, "notes": ["A learned potential took the relaxation's first steps, and DFT finished it. No distortion of lower symmetry was looked for, except any that an order of spins or orbitals brings, so the crystal may be unstable against one.", "The values with spin–orbit coupling rest on a further run, with no atom moved. All the others leave it out. In our tests on six compounds, our DFT code and VASP differed by 0.01 eV per atom on average in the coupling's effect on the formation energy.", "The hull is built from a list of measured and predicted phases of these elements, in the same method. Most of those were relaxed by a learned potential and then loosely by DFT, which in a few left the potential's cell as it was.", "In our tests the cohesive energies of 22 transition metals missed by 0.4 eV per atom on average, and a compound carries its elements' errors in proportion.", "The states at the Fermi level are averaged over about 0.1 eV.", "A label such as Ba1 counts that element's sites, in the structure's order.", "The formation energy is relative to bcc Ba, fcc Pd (ferromagnetic in r²SCAN, unlike the real metal; the moments lower that metal by about 10 meV per Pd atom) and fcc Pt.", "Our list of phases has no other structure of this formula, so none was compared."], "structure": {"cell": {"a": 5.545, "c": 27.383}, "sites": [["Ba", "3a", 0, 0, 0], ["Ba", "6c", 0, 0, 0.1405], ["Pd", "3b", 0, 0, 0.5], ["Pd", "6c", 0, 0, 0.3317], ["Pt", "18h", 0.1668, 0.8332, 0.415]], "relaxed_in": "r²SCAN", "before_relaxation": {"source": "a guess, made by putting other elements into another crystal's structure, and relaxing or resizing it with learned potentials", "space_group": "R-3m", "cell": {"a": 5.557, "c": 27.27}, "sites": [["Ba", "3a", 0, 0, 0], ["Ba", "6c", 0, 0, 0.1398], ["Pd", "3b", 0, 0, 0.5], ["Pd", "6c", 0, 0, 0.3319], ["Pt", "18h", 0.1666, 0.8334, 0.415]]}}, "values": {"formation_energy_eV_per_atom": -0.687, "energy_above_hull_meV_per_atom": 0, "cohesive_energy_eV_per_atom": 5.06, "band_gap_eV": 0.0, "states_at_fermi_level_per_eV_per_atom": 0.64, "unenhanced_sommerfeld_coefficient_mJ_per_K2_per_mol_of_atoms": 1.51, "density_g_per_cm3": 12.99, "volume_Å3_per_atom": 20.26, "magnetic_order": "none", "formation_energy_with_spin_orbit_eV_per_atom": -0.659, "band_gap_with_spin_orbit_eV": 0.0, "states_at_fermi_level_with_spin_orbit_per_eV_per_atom": 0.62, "dimensions_of_bonding": 3, "is_polar": false, "nearest_neighbours_Å": {"Pd–Pt": 2.71, "Ba–Pd": 3.2, "Ba–Pt": 3.21}, "neighbours": {"Ba1": "6 Pd at 3.20 Å, 12 Pt at 3.56 Å and 2 Ba at 3.85 Å", "Ba2": "9 Pt (6 at 3.21 and 3 at 3.44 Å), 3 Pd at 3.28 Å and 4 Ba (3 at 3.51 and 1 at 3.85 Å)", "Pd1": "6 Pt at 2.83 Å and 6 Ba at 3.28 Å [icosahedron]", "Pd2": "6 Pt (3 at 2.71 and 3 at 2.79 Å), 3 Ba at 3.20 Å and 3 Pd at 3.20 Å", "Pt": "3 Pd (1 at 2.71, 1 at 2.79 and 1 at 2.83 Å), 4 Pt at 2.77 Å and 5 Ba (2 at 3.21, 1 at 3.44 and 2 at 3.56 Å) [icosahedron]"}, "lowest_mixture_of_other_formulas": [{"formula": "Ba3Pd2Pt7", "space_group": "R-3m", "share_of_atoms": 0.833, "formation_energy_eV_per_atom": -0.713, "structure_is_from": "Alexandria"}, {"formula": "Ba3Pd8Pt", "space_group": "R-3m", "share_of_atoms": 0.167, "formation_energy_eV_per_atom": -0.546, "structure_is_by_analogy": true}], "energy_above_that_mixture_meV_per_atom": -2}, "notes_on_the_results": {"notes": ["The relaxed crystal is itself among the listed phases, one built by analogy with a form of SrPdPt₂.", "No lower state came from starting with parallel or opposed spins."]}, "run_times": {"relaxation_and_ground_state": ["The learned potential PET-MAD, first guess at the structure, which DFT may not use (12 atoms): 14 s on 4 vCPUs (AMD EPYC).", "Our DFT code, r²SCAN single point, 9 runs (12 atoms): from 21 s (200 k-points, light settings) to 70 s (196 k-points, spin-polarised, light settings) on 4 vCPUs (Intel Xeon), summing to 5.7 min.", "Our DFT code, r²SCAN single point, 3 runs (24 atoms, spin-polarised, light settings): from 22 s to 43 s (both of those: 100 k-points) on 16 vCPUs, summing to 98 s.", "Our DFT code, r²SCAN relaxation, 2 runs (12 atoms): 11 s (196 k-points, 5 steps) and 20 s (392 k-points, 4 steps) on 16 vCPUs (Intel Xeon).", "Our DFT code, r²SCAN single point with band energies (12 atoms, 196 k-points, bands at 98 k-points): 13 s on 16 vCPUs (Intel Xeon).", "Our DFT code, r²SCAN single point with density of states (12 atoms, 108 k-points, 864-point k-mesh for the density of states): 14 s on 16 vCPUs (Intel Xeon).", "Our DFT code, r²SCAN+SOC single point with density of states (12 atoms, 108 k-points, 864-point k-mesh for the density of states): 43 s on 16 vCPUs (Intel Xeon).", "Together these used 77 vCPU-minutes."]}}